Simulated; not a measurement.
{"formula": "Cs2RbAgCl4", "space_group": "Cmcm", "property": "spin–orbit splittings at the band edges", "method": {"name": "r²SCAN with spin–orbit coupling", "program": "dft", "known_error": "In our tests on 11 semiconductors with no atom heavier than tellurium, r²SCAN's split-off energies were typically 5% under the measured ones (in Carrier and Wei, arXiv:cond-mat/0403409), while its gaps are usually too narrow, and its spin splittings have had only one test against measurement (Sakano et al., arXiv:1205.3005)."}, "notes": ["The bands, and so the gap, were made self-consistent with spin–orbit coupling, with no atom moved.", "The crystal has an inversion, which with time reversal keeps every level twofold, so no band's spins are split.", "Coordinates of k are in the reciprocal axes of the conventional cell.", "The remaining notes are on the crystal's structure and ground state.", "r²SCAN+rVV10 puts Cu's and Ag's filled d levels too high, so such a compound's gap is typically 1 to 2 eV too narrow, and can close."], "structure": {"cell": {"a": 4.551, "b": 14.707, "c": 16.972}, "sites": [["Cs", "8f", 0, 0.3545, 0.0563], ["Rb", "4c", 0, 0.0984, 0.25], ["Ag", "4c", 0, 0.828, 0.25], ["Cl", "4a", 0, 0, 0], ["Cl", "4c", 0, 0.4211, 0.25], ["Cl", "8f", 0, 0.2932, 0.6398]], "relaxed_in": "r²SCAN+rVV10", "starting_structure": "a calculated one from the Alexandria database"}, "values": {"r²SCAN_gap_without_the_coupling_eV": 3.63, "r²SCAN_gap_with_the_coupling_eV": 3.6, "valence_top_at": "zone-boundary point k = (0, 1, 0)", "conduction_bottom_at": "Γ", "valence_spin_splitting_meV": 0, "valence_spin_splitting_coefficient_α_eV_Å": 0, "conduction_spin_splitting_meV": 0, "conduction_spin_splitting_coefficient_α_eV_Å": 0}, "ground_state": {"method": "r²SCAN+rVV10", "program": "dft", "energy_above_hull_meV_per_atom": 75, "magnetic_order": "none"}, "notes_on_the_results": {"notes": ["Without the coupling, neither edge is a threefold level that lies clear of the other bands, so no split-off energy is given."]}, "run_times": {"this_property": ["r²SCAN single point, 2 runs (16 atoms): 30 s (20 k-points) and 46 s (80 k-points) on 4 vCPUs (Intel Xeon).", "r²SCAN single point with band energies (16 atoms, 20 k-points, bands at 28 k-points): 8 s on 16 vCPUs (Intel Xeon).", "r²SCAN single point with band energies (16 atoms, 20 k-points, bands at 8 k-points): 27 s on 4 vCPUs (Intel Xeon).", "r²SCAN+SOC single point with band energies (16 atoms, 20 k-points, with a search for the band edges over many further k-points): 30 s on 16 vCPUs (Intel Xeon).", "Together these used 17 vCPU-minutes."]}}